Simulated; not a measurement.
{"formula": "ScGa", "space_group": "Cmcm", "property": "phonon-limited electrical resistivity", "method": {"name": "An attempt at harmonic phonons and their coupling to the electrons by linear response in r²SCAN, without spin–orbit coupling, and then at the Boltzmann equation, whose result our own script scales to the converged plasma energy", "program": "dft", "known_error": "In our tests it gave 0.35 to 1.6 times the measured resistivities of 37 compounds, and typically 0.85 times."}, "notes": ["The DFT code relaxed the crystal again in r²SCAN, where its volume is the same. Linear response gave its harmonic phonons and their coupling to the electrons, on a mesh that stands for a supercell 12 Å wide. The electrons' smearing of 0.4 eV, with which the phonons were calculated, can hide a weak charge-density wave. For the sums over the Fermi surface, the phonons and their coupling were interpolated onto a much denser mesh.", "Spin fluctuations are left out, and if they are strong here they would add to the resistivity."], "caution": "Some of these results are doubtful; see the notes after them.", "values": {"resistivity_300K_microohm_cm": null}, "structure": {"cell": {"a": 4.039, "b": 10.174, "c": 3.876}, "sites": [["Sc", "4c", 0, 0.1381, 0.25], ["Ga", "4c", 0, 0.4199, 0.25]], "relaxed_in": "r²SCAN", "starting_structure": "a measured one from the Crystallography Open Database"}, "ground_state": {"method": "r²SCAN", "program": "dft", "energy_above_hull_meV_per_atom": 0, "magnetic_order": "ferromagnetic", "kind_of_order_is_decided_in_this_method": false}, "notes_on_the_results": {"notes": ["No value is given. The ground state has moments, which a run in PBEsol didn't keep, and this calculation is of the crystal without them.", "The run's numbers follow all the same. They may be far off.", "By the Boltzmann equation, phonons give a perfect crystal 34.2 μΩ cm at 300 K, as the inverse of its mean conductivity. It is 37.1 along a, 45.9 along b and 25.7 along c.", "Carriers, in r²SCAN: a plasma energy of 3.61 eV, 0.82 states per eV per atom at the Fermi level, and a root mean square speed of 0.35 × 10⁶ m/s. The plasma energy is a root mean square over directions. It is 3.68 along a, 3.04 along b and 4.05 along c. The density of states is averaged over much less than 0.1 eV, and a mean over that range differs from it.", "Scattering: λ = 0.36, and λ_tr = 0.40 with each collision counted by how much it turns the current. Half of λ_tr comes from phonons under 20.6 meV. The lifetime, by Drude's formula, is 10.9 fs.", "In μΩ cm, the resistivity is 1207 λ_tr over the square of the plasma energy in eV, times 0.95 for how fully 300 K excites the phonons, and times 0.98 for the rest: the current favours the states that scatter least, and the bands change within kT of the Fermi level. With only the temperature and the phonons' excitation changed, as in Ziman's formula, it rises by 0.367% per K at 300 K, and falls to 4.80 μΩ cm at 77 K, where that formula errs high. Half of the resistivity at 77 K comes from phonons under 15.4 meV.", "The mean free path, weighted by the current, is 4.47 nm. A square wire 8 nm wide along c, the best of three directions at right angles, would have 35.2 μΩ cm, if its walls scatter every electron diffusely. Wires in other directions may differ: in our two tests on cubic metals, they gave up to 7% more in NiAl, and about twice as much in ReO₃.", "By Drude's formula, the resistivity is scaled from the plasma energy on the Fermi surface's mesh to the converged one. The mean free path isn't scaled, and its change with the mesh isn't given. With an eighth of the points on the mesh for the Fermi surface, the resistivity comes out within 1%, and the wire's differs by 1%. The full mesh's density of states is within 3% of the converged one. The phonons' own mesh wasn't refined. The phonons were calculated directly at none of the wavevectors that would double the primitive cell, so an instability there could be missed.", "The remaining notes are on the crystal's structure and ground state.", "Learned potentials relaxed some other structures of this formula and put them higher, and DFT didn't calculate them, so one may still be lower.", "The magnetic order is undecided, since the lowest states are too close to rank with confidence. DFT often gives a metal weak moments that the real one lacks, so this one's may not be real."]}, "run_times": {"this_property": ["r²SCAN single point (4 atoms, 120 k-points): 4 s on 4 vCPUs (AMD EPYC).", "r²SCAN relaxation (4 atoms, 480 k-points, 4 steps): 8 s on 4 vCPUs (AMD EPYC).", "r²SCAN relaxation (4 atoms, 2,560 k-points, 3 steps): 11 s on 16 vCPUs (AMD EPYC).", "r²SCAN DFPT electron–phonon coupling with its ground state, Boltzmann resistivity and Eliashberg equations (4 atoms, 9×9×9 k-mesh, 3×3×3 q-mesh, 22×22×22 fine k- and q-mesh): 19 min on 60 vCPUs (AMD EPYC).", "Together these used 19 vCPU-hours."]}}